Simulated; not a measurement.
{"formula": "LaLuO3", "space_group": "R-3c", "property": "Seebeck coefficient against doping and temperature", "of": {"carriers": "electrons"}, "method": {"name": "Boltzmann equation at a constant relaxation time, on HSE06's bands with spin–orbit coupling", "program": "The DFT code and BoltzTraP2 26.3.1", "known_error": "In our only tests with gaps over 1 eV in r²SCAN, on three oxides and TiCoSb, whose gaps reach 2.2 eV, it fell short of all 14 measured coefficients, typically by a third. Our tests had bands that were fitted to HSE06's levels at fewer k-points."}, "notes": ["Each mass is that of one parabolic band with as many electrons and the same conductivity or Seebeck coefficient.", "The values without an axis are for grains of all orientations side by side.", "While one sign of carrier conducts, the coefficient depends on how the relaxation time changes with energy, and not on its length. The second set of values has scattering in proportion to the density of states, which in doped crystals missed measurements by more, nearly always falling short, and sometimes had the wrong sign.", "Doping only moves the Fermi level in the static crystal's bands, which is crude at 10²¹ per cm³. Phonon drag and polarons are left out, and whether the crystal can be so doped or so heated isn't calculated.", "The remaining notes are on the crystal's structure and ground state.", "The gap in r²SCAN is typically 20 to 30% too narrow, by our tests."], "caution": "Some of these results are doubtful; see the notes after them.", "values": {"net_doping_per_cm3": [1e+18, 1e+19, 1e+20, 1e+21], "seebeck_coefficient_microvolt_per_K": {"300 K": [-424, -232, -89, -62], "600 K": [-558, -363, -199, -109], "900 K": [-663, -466, -283, -147]}, "seebeck_coefficient_with_scattering_by_density_of_states_microvolt_per_K": {"300 K": [-370, -180, -16, -20], "600 K": [-461, -265, -82, -12], "900 K": [-534, -336, -147, -25]}, "seebeck_coefficient_by_axis_microvolt_per_K": {"a": {"300 K": [-424, -234, -98, -62], "600 K": [-567, -373, -210, -110], "900 K": [-671, -475, -291, -147]}, "c": {"300 K": [-423, -231, -80, -62], "600 K": [-547, -352, -187, -107], "900 K": [-652, -456, -274, -147]}}, "conductivity_over_relaxation_time_1e18_per_ohm_m_s": {"300 K": [0.049, 0.48, 3.9, 20], "600 K": [0.036, 0.35, 3.0, 19], "900 K": [0.026, 0.26, 2.4, 18]}, "conductivity_over_relaxation_time_by_axis_1e18_per_ohm_m_s": {"a": {"300 K": [0.036, 0.35, 2.9, 17], "600 K": [0.027, 0.27, 2.4, 17], "900 K": [0.021, 0.21, 1.9, 15]}, "c": {"300 K": [0.075, 0.74, 5.8, 26], "600 K": [0.053, 0.51, 4.3, 25], "900 K": [0.036, 0.36, 3.3, 23]}}, "fermi_level_above_the_conduction_band_bottom_eV": {"300 K": [-0.06, 0.0, 0.11, 0.27], "600 K": [-0.2, -0.08, 0.06, 0.26], "900 K": [-0.38, -0.2, -0.01, 0.22]}, "conductivity_mass_in_electron_masses": {"300 K": [0.58, 0.59, 0.73, 1.4], "600 K": [0.79, 0.8, 0.94, 1.4], "900 K": [1.1, 1.1, 1.2, 1.6]}, "seebeck_mass_in_electron_masses": {"300 K": [0.58, 0.59, 0.68, 2.1], "600 K": [0.82, 0.84, 1.0, 2.0], "900 K": [1.2, 1.2, 1.4, 2.0]}, "highest_power_factor_over_relaxation_time_1e10_W_per_m_K2_s": {"300 K": 7.8, "600 K": 23, "900 K": 39}, "doping_at_that_power_factor_per_cm3": {"300 K": 9e+20, "600 K": 1e+21, "900 K": 1e+21}, "seebeck_coefficient_at_that_power_factor_microvolt_per_K": {"300 K": -64, "600 K": -109, "900 K": -147}, "with_a_coefficient_of_at_least_100_microvolt_per_K": {"highest_power_factor_over_relaxation_time_1e10_W_per_m_K2_s": {"300 K": 3.2}, "doping_at_that_power_factor_per_cm3": {"300 K": 4e+19}, "seebeck_coefficient_at_that_power_factor_microvolt_per_K": {"300 K": -138}}, "gap_of_these_bands_eV": 5.61}, "structure": {"cell": {"a": 5.962, "c": 14.367}, "sites": [["La", "6a", 0, 0, 0.25], ["Lu", "6b", 0, 0, 0], ["O", "18e", 0.3905, 0, 0.25]], "relaxed_in": "r²SCAN", "starting_structure": "a calculated one from the Open Quantum Materials Database"}, "ground_state": {"method": "r²SCAN", "program": "dft", "energy_above_hull_meV_per_atom": 45, "magnetic_order": "none"}, "notes_on_the_results": {"notes": ["HSE06's levels were calculated at every k-point. A rough fit to them, from r²SCAN's bands, served only to choose the first of those k-points.", "The bands have a gap of 5.61 eV, against a gap of 4.17 eV in r²SCAN with spin–orbit coupling. HSE06 places f bands only roughly, so these results would be unreliable if the narrow f bands of La lay near a band edge, which this calculation doesn't tell.", "Within 0.3 eV of their bottom, the conduction bands have minima at Γ (one valley) and at Γ (one valley, 0.16 eV higher).", "The sums count the calculated bands' states within 1.2 eV of the band edges, with BoltzTraP2's limit on the Fermi function's argument (fd._FD_XMAX) set to 60. For the second set, our script finds the mean squared velocity at each energy in bins of 0.005 meV, on up to eight randomly shifted k-meshes.", "BoltzTraP2 interpolated the bands from 102 k-points that symmetry leaves distinct, and misses further points near the edges by about 1 meV. As a check, the sums were repeated with those further points in the interpolation, with other random shifts. That changes the given tables of Seebeck coefficients and conductivities by 2% or less, with a coefficient's size taken as at least 86 μV/K and at most 500.", "The highest power factor is sought among the dopings of 10¹⁷ to 10²¹ per cm³ that give the coefficient the carriers' own sign, and leave the Fermi level within 0.5 eV of the gap. At 600 and 900 K it is still rising at one of those limits. At 300 K its coefficient is under 100 μV/K in size, so the carriers' own conduction of heat would leave a poor thermoelectric.", "The remaining notes are on the crystal's structure and ground state.", "The crystal lies 45 meV per atom above another structure of this formula, one from the Materials Project in space group Pnma."]}, "run_times": {"this_property": ["r²SCAN+SOC single point with band energies, 3 runs (10 atoms, 4×4×4 k-mesh): from 11 s (bands at 27 k-points) to 15 s (bands at 44 k-points) on 16 vCPUs (AMD EPYC), summing to 40 s.", "r²SCAN+SOC single point with band energies, 2 runs (10 atoms, 4×4×4 k-mesh): 14 s (bands at 6 k-points) and 18 s (bands at 13 k-points) on 4 vCPUs (AMD EPYC).", "Gaussian-process model of a hybrid's correction to the bands, 5 runs: 1 to 4 s each on 4 vCPUs (AMD EPYC), summing to 11 s.", "HSE06+SOC single point with band energies, 4 runs (10 atoms, 3×3×3 k-mesh, light settings): from 95 s (bands at 14 k-points) to 2.1 min (bands at 18 k-points) on 16 vCPUs (AMD EPYC), summing to 7.3 min.", "HSE06+SOC single point with band energies, 2 runs (10 atoms, 3×3×3 k-mesh, light settings): 1.8 min (bands at 23 k-points) and 4.8 min (bands at 130 k-points) on 16 vCPUs (Intel Xeon).", "BoltzTraP2, band interpolation and Boltzmann transport, 2 runs (10 atoms, 12 bands): 26 s (102 irreducible k-points) and 31 s (130 irreducible k-points) on 4 vCPUs (AMD EPYC).", "BoltzTraP2, band interpolation and search for valleys (10 atoms, 12 bands, 102 irreducible k-points): 3 s on 4 vCPUs (AMD EPYC).", "Together these used 4.0 vCPU-hours."]}}